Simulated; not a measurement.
{"material": "amorphous SiO₂/largely crystalline HfO₂ with an oxide layer of 50% Mg and 50% Rb", "family": "dipole layers between amorphous silica and largely crystalline hafnia", "design": {"dopant": "Rb", "codopant": "Mg", "share": 50}, "added_cations_1e14_per_cm2": {"Mg": 3.63, "Rb": 3.63}, "method": "Learned potentials made this structure. NEP89 quenched the two films, and PET-MAD relaxed them, and then, with every mass set to 25 u, melted the middle of the stack at 5000 K, held it at 3200 K for 4.5 ps, cooled it to 1400 K in 9 ps and then to 100 K, and relaxed it. r²SCAN at 500 eV (PAW, Γ point, dipole correction) then relaxed it for up to 12 steps, towards 0.12 eV/Å. Atoms tagged 0 stayed where the potentials put them, and those tagged 2 moved as one body. The undoped stacks' and crystalline oxides' values were calculated beforehand in the DFT code, with the same PAW files. A threshold shift is the vacuum step of a blank, which is the same stack with a layer of HfO₂, less this stack's.", "check_against_measurements": "This method missed its check: for six elements, differences between mean shifts were 0.32 V off, where 0.25 was allowed and predicting no change gives 0.44. That supports a large change's direction, and not its size. The other quantities are unchecked. No measured shift was compared for Rb.", "limits": "There is no silicon channel, gate metal or fixed charge, and the layer was put at the interface by hand. The potentials have no explicit long-range electrostatics. PET-MAD's energies favour large dipoles more than r²SCAN's do, so it probably exaggerates differences between layers. The slab's free faces can set its gap. The melt's height is fixed by an assumed volume for each oxide, which the added thickness mostly repeats.", "note": "This is one small glass. Its step scatters from glass to glass by 0.6 to 1.2 V, depending on the layer, so only the mean of many is a prediction. A state's shares are as the DFT code divides it among the atoms, and another division would give other shares.", "zero_of_the_shifts": "The blank only adds HfO₂ to HfO₂, which should shift nothing, yet its vacuum step lies 0.26 ± 0.05 V from that of the stack with no layer, for an unknown cause. So the zero of these shifts is unsure by about that much, and those from the blank were mostly more negative than the measured ones.", "threshold_shift_of_all_cells_V": {"mean": -1.329, "standard_error": 0.092, "cells": 126, "mean_from_the_stack_with_no_layer": -1.071}, "r2SCAN": {"vacuum_step_hafnia_less_silica_eV": -1.63, "slab_gap_eV": 3.028, "highest_filled_state_shares": {"O": 0.93, "Si": 0.05, "Hf": 0.0, "Rb": 0.02, "Mg": 0.0}, "lowest_empty_state_shares": {"O": 0.43, "Si": 0.0, "Hf": 0.57, "Rb": 0.0, "Mg": 0.0}, "threshold_shift_V": 0.042, "largest_force_left_eV_per_angstrom": 0.061, "dopants": {"Mg": {"effective_coordination_number": 3.63, "oxygen_bond_angstrom": 1.971, "share_of_its_oxygens_on_Si": 0.21, "share_of_its_oxygens_on_Hf": 0.79}, "Rb": {"effective_coordination_number": 6.24, "oxygen_bond_angstrom": 2.948, "share_of_its_oxygens_on_Si": 0.61, "share_of_its_oxygens_on_Hf": 0.39}}, "Si_O_Si_bridges": 46, "oxygens_on_one_Si": 4, "O_O_bonds": 0}, "structure_from_the_learned_potentials": {"cell_angstrom": [10.5, 10.5, 29.0], "elements": "O Si O O Si O O O O O O O Si Si O O Si Si O O Si O O O O O O Si Si O Si Si O Si Si Si O Si O O O Si Si O O O O O Si Si O O Si Si O O O O O O Si O O O O Si O O O O Si O O O O Hf O O Hf O O O O O O O Hf O O O O O O Hf O O O O Hf O O O Hf Hf O O Hf Hf O O O O O O O O Hf O Hf O Hf Hf O Hf O Hf O Hf O Hf Hf O Hf O O Hf O Hf Hf O O Hf O Hf Rb O Rb O Mg O O Mg O O Mg Mg Rb Rb", "tags": "11101010001001110000010010011111101100010101111100010010000101001011001012222211221111222121212211221211112221111112122212222121211121212221121111111111111111", "positions_angstrom": [[2.591, 5.244, 10.362], [1.708, 7.861, 11.966], [8.098, 1.228, 9.655], [10.174, 3.996, 5.362], [4.786, 2.293, 11.404], [6.128, 1.006, 5.839], [5.698, 1.371, 10.402], [4.032, 7.667, 8.463], [0.287, 7.834, 7.677], [8.171, 8.088, 8.027], [5.574, 7.903, 12.243], [9.475, 1.37, 5.753], [5.433, 10.312, 6.734], [3.141, 3.94, 9.566], [0.286, 8.561, 12.325], [8.798, 10.199, 11.723], [9.619, 8.668, 8.427], [2.504, 10.096, 6.995], [2.319, 4.42, 5.74], [2.261, 8.677, 6.193], [0.765, 8.012, 6.133], [6.848, 6.903, 10.087], [1.303, 0.606, 6.622], [10.314, 9.224, 5.522], [8.256, 7.609, 12.103], [5.412, 8.695, 6.416], [7.575, 3.194, 5.663], [2.335, 5.02, 11.953], [4.455, 9.08, 12.209], [5.635, 3.075, 12.598], [6.761, 6.998, 11.698], [8.862, 1.249, 11.118], [10.195, 4.092, 9.954], [4.936, 7.294, 7.159], [5.308, 4.577, 13.166], [0.734, 2.98, 10.567], [6.409, 2.52, 7.966], [6.594, 1.3, 9.027], [6.242, 6.45, 7.606], [1.982, 2.793, 9.572], [8.523, 5.543, 8.585], [9.358, 8.709, 11.556], [10.264, 0.127, 6.406], [4.942, 10.135, 13.27], [10.482, 1.581, 10.801], [2.995, 8.467, 12.745], [5.407, 4.739, 14.736], [6.417, 5.556, 12.369], [9.132, 2.937, 6.07], [0.816, 5.0, 5.994], [6.099, 10.469, 8.216], [2.069, 7.95, 10.378], [6.217, 2.586, 6.34], [9.75, 4.507, 8.459], [1.478, 6.309, 12.467], [9.269, 3.171, 7.674], [0.504, 5.069, 7.592], [4.152, 6.164, 6.282], [0.719, 6.55, 5.429], [4.226, 9.345, 10.604], [3.755, 4.588, 6.513], [3.733, 4.955, 12.744], [2.544, 9.824, 8.587], [3.454, 4.271, 8.076], [8.946, 5.34, 15.184], [7.463, 6.754, 8.598], [4.442, 3.494, 10.352], [8.436, 2.209, 12.268], [3.888, 0.28, 6.593], [4.923, 3.544, 6.014], [3.244, 8.674, 9.5], [9.679, 10.195, 7.869], [6.515, 0.404, 19.828], [2.837, 2.444, 21.618], [0.111, 2.436, 21.813], [4.241, 7.685, 22.109], [2.869, 0.687, 23.57], [8.121, 0.688, 23.57], [1.444, 4.042, 17.036], [1.362, 4.373, 15.165], [0.105, 5.932, 21.818], [8.115, 4.186, 23.584], [6.974, 3.416, 17.048], [9.887, 0.347, 20.008], [0.951, 7.82, 15.324], [8.002, 0.921, 18.017], [9.488, 4.183, 22.109], [2.865, 4.184, 23.579], [0.43, 0.681, 23.628], [5.319, 6.008, 18.509], [2.829, 5.93, 21.621], [3.515, 1.671, 12.132], [8.078, 5.93, 21.623], [0.106, 6.147, 19.113], [8.088, 2.446, 21.623], [0.112, 9.43, 21.81], [3.86, 0.655, 19.984], [1.401, 4.627, 19.334], [1.579, 2.435, 23.201], [8.118, 7.683, 23.574], [1.298, 3.724, 11.952], [5.677, 7.69, 23.638], [6.861, 5.972, 19.634], [0.867, 9.497, 16.205], [1.939, 10.0, 17.995], [2.164, 2.194, 17.812], [4.241, 4.187, 22.108], [6.83, 2.438, 23.206], [5.358, 9.435, 21.817], [4.775, 9.817, 17.52], [6.96, 3.997, 19.782], [9.986, 3.13, 17.193], [9.719, 7.862, 20.024], [9.953, 9.339, 17.956], [6.867, 8.272, 19.311], [0.427, 7.684, 23.633], [8.642, 4.558, 16.871], [5.681, 0.687, 23.631], [9.493, 7.681, 22.106], [5.674, 4.186, 23.637], [8.23, 9.81, 19.313], [4.247, 0.688, 22.105], [2.866, 7.683, 23.576], [6.825, 5.936, 23.209], [5.362, 2.439, 21.816], [6.686, 2.303, 18.806], [5.354, 5.938, 21.822], [0.784, 9.304, 19.482], [2.836, 9.434, 21.62], [3.385, 5.931, 19.175], [3.518, 0.751, 16.938], [4.352, 1.916, 15.566], [1.578, 9.431, 23.201], [4.176, 7.741, 20.019], [8.088, 9.434, 21.621], [3.194, 2.503, 19.51], [0.424, 4.182, 23.635], [9.498, 0.683, 22.103], [6.828, 9.435, 23.203], [4.769, 2.312, 18.196], [3.223, 4.973, 17.385], [1.574, 5.93, 23.205], [1.661, 7.388, 19.105], [5.113, 9.44, 19.397], [9.041, 4.75, 12.559], [2.496, 0.013, 15.377], [0.569, 1.876, 13.79], [0.192, 5.717, 17.204], [0.285, 6.052, 15.176], [8.544, 5.789, 18.561], [9.732, 8.454, 10.005], [9.701, 1.216, 17.269], [4.052, 4.212, 20.053], [10.072, 0.303, 15.64], [3.765, 0.982, 13.929], [5.047, 3.657, 16.313], [3.91, 7.192, 15.316], [7.24, 0.845, 14.31]]}, "structure_after_r2SCAN": {"cell_angstrom": [10.5, 10.5, 29.0], "elements": "O Si O O Si O O O O O O O Si Si O O Si Si O O Si O O O O O O Si Si O Si Si O Si Si Si O Si O O O Si Si O O O O O Si Si O O Si Si O O O O O O Si O O O O Si O O O O Si O O O O Hf O O Hf O O O O O O O Hf O O O O O O Hf O O O O Hf O O O Hf Hf O O Hf Hf O O O O O O O O Hf O Hf O Hf Hf O Hf O Hf O Hf O Hf Hf O Hf O O Hf O Hf Hf O O Hf O Hf Rb O Rb O Mg O O Mg O O Mg Mg Rb Rb", "tags": "11101010001001110000010010011111101100010101111100010010000101001011001012222211221111222121212211221211112221111112122212222121211121212221121111111111111111", "positions_angstrom": [[2.659, 5.264, 10.388], [1.755, 7.889, 11.99], [8.1, 1.24, 9.658], [10.174, 3.996, 5.362], [4.803, 2.28, 11.371], [6.128, 1.006, 5.839], [5.693, 1.343, 10.385], [4.032, 7.667, 8.463], [0.287, 7.834, 7.677], [8.171, 8.088, 8.027], [5.518, 7.808, 12.242], [9.475, 1.37, 5.753], [5.433, 10.312, 6.734], [3.175, 3.957, 9.573], [0.296, 8.527, 12.329], [8.852, 10.213, 11.708], [9.619, 8.668, 8.427], [2.504, 10.096, 6.995], [2.319, 4.42, 5.74], [2.261, 8.677, 6.193], [0.765, 8.012, 6.133], [6.845, 6.94, 10.074], [1.303, 0.606, 6.622], [10.314, 9.224, 5.522], [8.238, 7.644, 12.101], [5.412, 8.695, 6.416], [7.575, 3.194, 5.663], [2.41, 5.022, 11.978], [4.508, 9.087, 12.158], [5.674, 3.029, 12.564], [6.765, 6.992, 11.68], [8.886, 1.267, 11.109], [10.212, 4.106, 9.949], [4.936, 7.294, 7.159], [5.401, 4.541, 13.114], [0.76, 3.005, 10.558], [6.409, 2.52, 7.966], [6.594, 1.3, 9.027], [6.242, 6.45, 7.606], [2.013, 2.815, 9.579], [8.523, 5.543, 8.585], [9.375, 8.71, 11.549], [10.264, 0.127, 6.406], [5.121, 10.153, 13.139], [10.506, 1.605, 10.785], [3.021, 8.582, 12.732], [5.613, 4.727, 14.669], [6.48, 5.512, 12.281], [9.132, 2.937, 6.07], [0.816, 5.0, 5.994], [6.099, 10.469, 8.216], [2.093, 7.95, 10.397], [6.217, 2.586, 6.34], [9.75, 4.507, 8.459], [1.591, 6.331, 12.529], [9.269, 3.171, 7.674], [0.504, 5.069, 7.592], [4.152, 6.164, 6.282], [0.719, 6.55, 5.429], [4.277, 9.332, 10.56], [3.755, 4.588, 6.513], [3.823, 4.938, 12.745], [2.544, 9.824, 8.587], [3.454, 4.271, 8.076], [9.304, 5.365, 15.044], [7.463, 6.754, 8.598], [4.487, 3.493, 10.328], [8.471, 2.218, 12.272], [3.888, 0.28, 6.593], [4.923, 3.544, 6.014], [3.251, 8.673, 9.492], [9.679, 10.195, 7.869], [6.933, 0.392, 19.674], [3.26, 2.436, 21.46], [0.534, 2.427, 21.654], [4.664, 7.677, 21.95], [3.292, 0.679, 23.41], [8.544, 0.679, 23.411], [1.825, 4.034, 16.859], [1.74, 4.342, 14.994], [0.528, 5.924, 21.659], [8.538, 4.178, 23.425], [7.393, 3.372, 16.884], [10.292, 0.332, 19.853], [1.333, 7.799, 15.199], [8.411, 0.881, 17.848], [9.911, 4.174, 21.95], [3.288, 4.176, 23.42], [0.854, 0.672, 23.469], [5.719, 5.993, 18.356], [3.252, 5.922, 21.462], [3.527, 1.671, 12.104], [8.502, 5.922, 21.464], [0.498, 6.134, 18.942], [8.511, 2.438, 21.464], [0.535, 9.422, 21.651], [4.266, 0.647, 19.819], [1.758, 4.607, 19.201], [2.002, 2.427, 23.042], [8.541, 7.675, 23.415], [1.328, 3.764, 11.937], [6.1, 7.682, 23.48], [7.254, 5.969, 19.49], [1.204, 9.465, 16.088], [2.32, 9.982, 17.872], [2.548, 2.187, 17.676], [4.664, 4.178, 21.949], [7.253, 2.43, 23.047], [5.781, 9.427, 21.658], [5.164, 9.787, 17.373], [7.364, 3.986, 19.614], [10.379, 3.13, 17.019], [10.127, 7.848, 19.881], [10.358, 9.269, 17.822], [7.275, 8.258, 19.147], [0.85, 7.675, 23.474], [9.038, 4.565, 16.721], [6.104, 0.678, 23.472], [9.916, 7.673, 21.947], [6.097, 4.178, 23.478], [8.647, 9.78, 19.149], [4.67, 0.68, 21.946], [3.289, 7.675, 23.417], [7.248, 5.927, 23.05], [5.785, 2.431, 21.657], [7.107, 2.283, 18.644], [5.778, 5.93, 21.663], [1.189, 9.274, 19.348], [3.259, 9.426, 21.461], [3.782, 5.932, 19.032], [3.873, 0.717, 16.832], [4.716, 1.885, 15.481], [2.001, 9.422, 23.042], [4.6, 7.734, 19.866], [8.511, 9.425, 21.462], [3.594, 2.514, 19.354], [0.847, 4.174, 23.476], [9.921, 0.674, 21.944], [7.251, 9.427, 23.044], [5.179, 2.318, 18.072], [3.593, 4.964, 17.261], [1.997, 5.922, 23.046], [2.069, 7.365, 18.946], [5.53, 9.436, 19.244], [9.081, 4.763, 12.482], [2.816, 0.028, 15.286], [0.824, 1.774, 13.637], [0.584, 5.699, 17.034], [0.669, 6.036, 14.961], [8.931, 5.789, 18.406], [9.743, 8.437, 10.004], [10.092, 1.242, 17.103], [4.449, 4.213, 19.906], [10.394, 0.246, 15.511], [4.003, 1.013, 13.868], [5.422, 3.622, 16.236], [4.256, 7.192, 15.208], [7.46, 0.758, 14.35]]}, "run_times": ["melt and quench of 2 cells with the learned potential PET-MAD, 64 runs (158 atoms): 4,064 to 5,571 s each on 4 vCPUs (AMD EPYC).", "r²SCAN relaxation, 126 runs (158 atoms): 115 to 1,168 s each on 16 vCPUs (AMD EPYC, Intel Xeon).", "HSE06 single point, 4 runs (158 atoms): 514 to 966 s each on 16 vCPUs (AMD EPYC, Intel Xeon)."]}